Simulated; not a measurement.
{"material": "amorphous SiO₂/largely crystalline HfO₂ with an oxide layer of 50% Bi and 50% Sc, at 3.6×10¹⁴ cations/cm²", "family": "thinner and thicker dipole layers between amorphous silica and largely crystalline hafnia", "design": {"dopant": "Sc", "codopant": "Bi", "share": 50, "cations": 4}, "added_cations_1e14_per_cm2": {"Bi": 1.81, "Sc": 1.81}, "method": "Learned potentials made this structure. NEP89 quenched the two films, and PET-MAD relaxed them, and then, with every mass set to 25 u, melted the middle of the stack at 5000 K, held it at 3200 K for 4.5 ps, cooled it to 1400 K in 9 ps and then to 100 K, and relaxed it. r²SCAN at 500 eV (PAW, Γ point, dipole correction) then relaxed it for up to 12 steps, towards 0.12 eV/Å. Atoms tagged 0 stayed where the potentials put them, and those tagged 2 moved as one body. The undoped stacks' and crystalline oxides' values were calculated beforehand in the DFT code, with the same PAW files. A threshold shift is the vacuum step of a blank, which is the same stack with a layer of HfO₂, less this stack's. The blank's layer has as many cations as this one. What HSE06 adds to the blank is taken from a blank with eight. No cell was tested for whether bonds still join the silica to the hafnia.", "check_against_measurements": "At this dose the method failed its check. With La, Al and Y, mean shifts from the blank were 0.165 V off, where predicting no shift gives 0.166, though the three came out in the measured order. From the stack with no layer, which wasn't the check's zero, they were 0.05 V off. The measured values were interpolated or scaled from other doses, and the other elements and quantities are unchecked at this one. No measured shift was compared for Bi. Measured with Sc alone, in other stacks: −0.05 V for a whole film of its oxide, with fixed charge taken out (Adachi et al., ECS Transactions 11(4), 157, 2007).", "limits": "There is no silicon channel, gate metal or fixed charge, and the layer was put at the interface by hand. The potentials have no explicit long-range electrostatics. PET-MAD's energies favour large dipoles more than r²SCAN's do, so it probably exaggerates differences between layers. The slab's free faces can set its gap. The melt's height is fixed by an assumed volume for each oxide, which the added thickness mostly repeats.", "note": "This is one small glass. Its step scatters from glass to glass by 0.6 to 1.2 V, depending on the layer, so only the mean of many is a prediction. A state's shares are as the DFT code divides it among the atoms, and another division would give other shares.", "zero_of_the_shifts": "The blank only adds HfO₂ to HfO₂, which should shift nothing, yet its vacuum step lies 0.21 ± 0.05 V from that of the stack with no layer, for an unknown cause. So the zero of these shifts is unsure by about that much, and those from the blank were mostly more negative than the measured ones.", "threshold_shift_of_all_cells_V": {"mean": -0.332, "standard_error": 0.062, "cells": 126, "mean_from_the_stack_with_no_layer": -0.119}, "r2SCAN": {"vacuum_step_hafnia_less_silica_eV": -0.544, "slab_gap_eV": 3.762, "highest_filled_state_shares": {"O": 0.94, "Si": 0.0, "Hf": 0.05, "Bi": 0.0, "Sc": 0.01}, "lowest_empty_state_shares": {"O": 0.43, "Si": 0.0, "Hf": 0.07, "Bi": 0.48, "Sc": 0.01}, "threshold_shift_V": -1.298, "largest_force_left_eV_per_angstrom": 0.113, "dopants": {"Bi": {"effective_coordination_number": 3.35, "oxygen_bond_angstrom": 2.151, "share_of_its_oxygens_on_Si": 0.14, "share_of_its_oxygens_on_Hf": 1.0}, "Sc": {"effective_coordination_number": 6.51, "oxygen_bond_angstrom": 2.155, "share_of_its_oxygens_on_Si": 0.0, "share_of_its_oxygens_on_Hf": 1.0}}, "Si_O_Si_bridges": 47, "oxygens_on_one_Si": 2, "O_O_bonds": 0}, "structure_from_the_learned_potentials": {"cell_angstrom": [10.5, 10.5, 28.0], "elements": "O Si O Si O O O Si Si Si Si O O O O O O O Si O O O O O O O O Si Si O O O Si Si Si Si O O O O O Si O Si Si O O Si O O O Si Si Si O O Si O O O O O O O O O O Si Si O O Si O O O Hf Hf O O O O Hf Hf O O Hf O O O Hf Hf O Hf O O O O O O Hf Hf Hf O Hf Hf O O O O O O O O O Hf Hf Hf O O O O Hf Hf O O O Hf O O Hf O Hf Hf O Hf O O O O Hf O O O O Bi Sc O O O O O O Sc Bi", "tags": "0001110010001000011100110010001011000011000011100001111111001111101111101221112211222212211111211122221112111111111222212222221111212121221222221111111111", "positions_angstrom": [[5.39, 8.342, 5.824], [2.246, 3.444, 5.908], [2.34, 6.485, 7.892], [2.265, 9.044, 11.573], [9.031, 5.223, 10.673], [6.051, 9.457, 12.726], [1.194, 2.421, 5.19], [0.856, 8.887, 6.406], [7.746, 4.413, 10.088], [4.861, 2.137, 6.522], [2.404, 6.354, 6.263], [0.125, 1.775, 7.515], [9.59, 9.594, 10.389], [1.341, 10.381, 5.969], [5.27, 7.155, 8.14], [6.27, 3.005, 6.534], [5.158, 4.375, 8.383], [3.189, 3.673, 9.827], [1.611, 1.433, 11.251], [5.64, 6.963, 12.261], [3.773, 2.955, 5.615], [7.704, 4.504, 8.418], [8.732, 9.878, 12.854], [3.795, 5.1, 11.787], [3.962, 6.274, 5.894], [1.108, 8.76, 8.004], [2.251, 8.11, 10.239], [6.443, 4.4, 7.387], [5.823, 9.786, 6.438], [7.312, 9.922, 5.849], [7.259, 0.328, 10.119], [1.628, 7.661, 5.668], [5.367, 5.376, 12.116], [6.872, 1.726, 10.83], [0.986, 2.712, 8.495], [5.941, 8.342, 8.995], [6.418, 5.698, 6.395], [5.719, 9.681, 8.066], [2.558, 0.118, 11.305], [0.779, 9.027, 12.337], [4.353, 1.982, 8.074], [0.433, 1.247, 6.012], [5.031, 0.62, 5.964], [8.786, 10.09, 6.401], [10.029, 10.023, 11.884], [5.108, 8.618, 10.342], [3.547, 8.569, 12.457], [1.553, 7.498, 8.905], [9.752, 8.802, 6.138], [9.444, 0.815, 5.55], [1.853, 4.984, 5.573], [2.623, 4.138, 11.265], [0.054, 5.199, 10.1], [5.093, 8.422, 11.937], [0.163, 1.022, 11.894], [2.254, 2.727, 12.014], [7.234, 10.495, 13.217], [5.435, 2.349, 10.366], [0.121, 3.906, 9.143], [8.699, 10.322, 8.017], [7.53, 8.311, 9.333], [6.422, 4.908, 10.94], [3.671, 5.269, 16.584], [0.272, 6.63, 9.396], [1.443, 1.732, 9.682], [2.088, 3.343, 7.507], [1.252, 5.006, 11.191], [8.286, 9.769, 9.45], [4.551, 3.101, 9.204], [7.968, 2.847, 10.448], [6.955, 1.386, 12.415], [5.295, 6.881, 6.538], [3.701, 4.077, 18.978], [7.835, 0.474, 22.806], [7.506, 9.224, 20.992], [2.3, 3.894, 17.596], [5.008, 9.1, 18.701], [3.494, 2.105, 17.394], [10.275, 0.479, 22.755], [4.978, 9.23, 20.796], [7.044, 7.083, 15.143], [2.086, 0.607, 17.239], [1.144, 3.974, 21.281], [2.584, 3.972, 22.808], [5.025, 7.478, 22.754], [8.98, 5.724, 22.381], [1.85, 0.104, 15.336], [7.834, 3.974, 22.81], [2.257, 2.224, 20.993], [10.037, 2.29, 18.599], [4.823, 5.749, 18.708], [1.192, 7.578, 15.124], [8.122, 0.599, 16.572], [5.761, 0.441, 19.208], [2.584, 0.473, 22.807], [8.886, 7.468, 18.874], [6.285, 9.191, 17.046], [1.031, 0.492, 19.068], [7.507, 2.225, 20.994], [3.729, 5.723, 22.382], [3.73, 9.222, 22.381], [6.394, 3.975, 21.282], [8.987, 4.058, 18.849], [10.134, 5.785, 18.653], [10.125, 9.101, 18.661], [2.256, 9.224, 20.993], [0.998, 2.375, 17.139], [8.893, 2.432, 16.915], [1.152, 9.095, 17.24], [8.933, 5.864, 16.876], [9.004, 0.416, 18.489], [6.207, 5.786, 17.271], [9.088, 8.948, 16.745], [6.174, 7.484, 19.158], [0.286, 9.378, 15.391], [1.143, 0.474, 21.282], [8.98, 2.224, 22.383], [10.275, 3.979, 22.751], [10.229, 2.231, 20.797], [6.975, 0.154, 14.791], [7.835, 7.474, 22.807], [1.144, 7.474, 21.279], [8.98, 9.224, 22.382], [2.584, 7.472, 22.805], [10.228, 9.233, 20.795], [10.228, 5.733, 20.796], [2.382, 7.153, 16.653], [0.879, 7.435, 19.189], [4.207, 7.508, 15.488], [5.101, 2.286, 18.629], [2.257, 5.722, 20.993], [5.442, 5.778, 15.375], [6.394, 7.474, 21.281], [3.689, 7.427, 18.352], [6.393, 0.473, 21.281], [1.18, 5.616, 17.19], [7.507, 5.723, 20.995], [10.275, 7.479, 22.752], [7.184, 4.361, 15.408], [3.729, 2.223, 22.383], [4.979, 2.23, 20.799], [5.024, 3.978, 22.754], [5.025, 0.475, 22.753], [4.978, 5.732, 20.797], [4.862, 9.576, 15.432], [7.582, 7.51, 17.341], [6.21, 3.966, 19.116], [5.502, 4.83, 13.605], [6.424, 2.076, 17.176], [9.59, 0.466, 15.29], [0.978, 3.976, 19.161], [3.775, 9.933, 17.311], [7.533, 3.858, 17.388], [8.615, 5.695, 14.818]]}, "structure_after_r2SCAN": {"cell_angstrom": [10.5, 10.5, 28.0], "elements": "O Si O Si O O O Si Si Si Si O O O O O O O Si O O O O O O O O Si Si O O O Si Si Si Si O O O O O Si O Si Si O O Si O O O Si Si Si O O Si O O O O O O O O O O Si Si O O Si O O O Hf Hf O O O O Hf Hf O O Hf O O O Hf Hf O Hf O O O O O O Hf Hf Hf O Hf Hf O O O O O O O O O Hf Hf Hf O O O O Hf Hf O O O Hf O O Hf O Hf Hf O Hf O O O O Hf O O O O Bi Sc O O O O O O Sc Bi", "tags": "0001110010001000011100110010001011000011000011100001111111001111101111101221112211222212211111211122221112111111111222212222221111212121221222221111111111", "positions_angstrom": [[5.39, 8.342, 5.824], [2.246, 3.444, 5.908], [2.34, 6.485, 7.892], [2.326, 8.994, 11.539], [9.064, 5.203, 10.683], [6.088, 9.37, 12.735], [1.194, 2.421, 5.19], [0.856, 8.887, 6.406], [7.768, 4.411, 10.084], [4.861, 2.137, 6.522], [2.404, 6.354, 6.263], [0.125, 1.775, 7.515], [9.703, 9.544, 10.307], [1.341, 10.381, 5.969], [5.27, 7.155, 8.14], [6.27, 3.005, 6.534], [5.158, 4.375, 8.383], [3.242, 3.679, 9.872], [1.643, 1.379, 11.236], [5.62, 6.864, 12.374], [3.773, 2.955, 5.615], [7.704, 4.504, 8.418], [8.725, 9.787, 12.644], [3.878, 4.93, 11.981], [3.962, 6.274, 5.894], [1.108, 8.76, 8.004], [2.324, 8.079, 10.196], [6.443, 4.4, 7.387], [5.823, 9.786, 6.438], [7.312, 9.922, 5.849], [7.337, 0.324, 10.143], [1.628, 7.661, 5.668], [5.477, 5.268, 12.139], [6.904, 1.698, 10.88], [0.986, 2.712, 8.495], [5.941, 8.342, 8.995], [6.418, 5.698, 6.395], [5.719, 9.681, 8.066], [2.595, 0.067, 11.251], [0.845, 8.918, 12.291], [4.353, 1.982, 8.074], [0.433, 1.247, 6.012], [5.031, 0.62, 5.964], [8.786, 10.09, 6.401], [10.098, 9.928, 11.842], [5.153, 8.527, 10.376], [3.571, 8.499, 12.446], [1.553, 7.498, 8.905], [9.752, 8.802, 6.138], [9.444, 0.815, 5.55], [1.853, 4.984, 5.573], [2.68, 4.084, 11.332], [0.094, 5.18, 10.13], [5.122, 8.326, 11.971], [0.215, 0.936, 11.884], [2.272, 2.658, 12.029], [7.314, 10.382, 13.192], [5.476, 2.32, 10.364], [0.121, 3.906, 9.143], [8.699, 10.322, 8.017], [7.538, 8.318, 9.316], [6.414, 4.969, 10.815], [4.441, 4.473, 16.617], [0.301, 6.617, 9.433], [1.466, 1.742, 9.68], [2.088, 3.343, 7.507], [1.303, 4.96, 11.214], [8.34, 9.749, 9.459], [4.583, 3.089, 9.218], [7.976, 2.858, 10.521], [6.952, 1.307, 12.462], [5.295, 6.881, 6.538], [4.477, 3.274, 18.981], [8.629, -0.338, 22.775], [8.301, 8.412, 20.962], [3.088, 3.09, 17.591], [5.823, 8.301, 18.686], [4.265, 1.303, 17.401], [11.07, -0.333, 22.724], [5.773, 8.419, 20.765], [7.776, 6.313, 15.127], [2.84, -0.174, 17.251], [1.939, 3.162, 21.25], [3.378, 3.161, 22.777], [5.82, 6.667, 22.724], [9.775, 4.912, 22.35], [2.538, -0.638, 15.348], [8.629, 3.162, 22.779], [3.052, 1.412, 20.962], [10.788, 1.479, 18.55], [5.601, 4.946, 18.688], [1.929, 6.821, 15.134], [8.81, -0.151, 16.475], [6.57, -0.358, 19.176], [3.379, -0.339, 22.776], [9.676, 6.631, 18.835], [7.073, 8.438, 16.981], [1.787, -0.304, 19.055], [8.301, 1.414, 20.963], [4.524, 4.912, 22.351], [4.525, 8.411, 22.35], [7.189, 3.164, 21.252], [9.745, 3.236, 18.798], [10.899, 4.953, 18.617], [10.882, 8.291, 18.635], [3.051, 8.412, 20.962], [1.76, 1.577, 17.119], [9.658, 1.641, 16.811], [1.92, 8.324, 17.24], [9.648, 4.992, 16.808], [9.774, -0.378, 18.377], [6.985, 5.004, 17.254], [9.876, 8.108, 16.731], [6.982, 6.694, 19.12], [1.01, 8.587, 15.383], [1.938, -0.338, 21.251], [9.775, 1.413, 22.352], [11.07, 3.168, 22.721], [11.024, 1.419, 20.766], [7.347, -0.161, 14.792], [8.63, 6.662, 22.776], [1.939, 6.662, 21.248], [9.774, 8.412, 22.351], [3.379, 6.661, 22.774], [11.023, 8.422, 20.765], [11.023, 4.921, 20.765], [3.064, 6.402, 16.744], [1.689, 6.612, 19.102], [4.886, 6.75, 15.565], [5.882, 1.492, 18.621], [3.051, 4.911, 20.962], [6.118, 5.038, 15.384], [7.189, 6.662, 21.25], [4.486, 6.638, 18.36], [7.188, -0.338, 21.25], [1.928, 4.793, 17.156], [8.302, 4.912, 20.964], [11.07, 6.667, 22.721], [7.752, 3.57, 15.286], [4.524, 1.411, 22.352], [5.774, 1.418, 20.768], [5.819, 3.166, 22.723], [5.82, -0.336, 22.722], [5.773, 4.921, 20.767], [5.526, 8.813, 15.472], [8.36, 6.701, 17.295], [6.995, 3.174, 19.082], [5.961, 4.518, 13.451], [7.196, 1.31, 17.176], [10.134, -0.475, 15.064], [1.749, 3.169, 19.134], [4.527, 9.154, 17.365], [8.281, 3.089, 17.334], [9.27, 4.853, 14.746]]}, "run_times": ["melt and quench of 2 cells with the learned potential PET-MAD, 64 runs (154 atoms): 2,175 to 4,203 s each on 4 vCPUs (AMD EPYC, Intel Xeon).", "r²SCAN relaxation, 128 runs (154 atoms): 75 to 1,168 s each on 16 vCPUs (AMD EPYC, Intel Xeon).", "HSE06 single point, 4 runs (154 atoms): 345 to 671 s each on 16 vCPUs (AMD EPYC, Intel Xeon)."]}